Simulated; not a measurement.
{"property": "XPS core-level shifts at a defect", "host": "germanium", "formula": "Ge", "space_group": "Fd-3m", "defect": "Sb on a site of Ge next to an interstitial F", "symbol": "Sb_Ge–F_i(0)", "charge": 0, "series": ["Core-level shifts of F in germanium", "Core-level shifts of Sb in germanium", "Core-level shifts of the host's atoms around a guest on a site of Ge next to an interstitial F in germanium"], "method": "Every value is calculated by DFT, and not measured, in the plane-wave PAW program VASP 6.6.1. The cell has 216 sites, on the measured lattice (at 298 K, doi:10.1107/S0021889875010965), with one mean-value k-point, a cutoff of 410 eV, a finer grid for the density than usual and the PAW files F, Ge_GW and Sb_d_GW. The Ge that gets a hole has Ge_d_GW instead, whose d shell is in the valence, both with the hole and without, but not in the relaxation or the table of atoms. The start is the lowest state of this charge in an earlier search of many sites, shapes and spins, in r²SCAN and HSE06. Its relaxation is in the meta-GGA r²SCAN, as a closed shell. That state's bonds, charges and core levels are used to choose at most three atoms, within 5.5 Å of the defect. On that structure, r²SCAN, the screened hybrid HSE06 and the GGA PBEsol give each one's binding energy as the difference of two total energies (ΔSCF), without and with a whole core hole. Its electron leaves the cell, the valence electrons relax, and the atoms and the other core electrons are held. The hole has no spin, and there is no spin–orbit coupling. Such an energy holds a constant of the PAW file, so only its shift is given, from a reference in the same supercell. Our own code aligns each cell with the perfect one by its far atoms' core levels, and takes out the potential of a charged defect's images, as Kumagai and Oba's point charges (Phys. Rev. B 89, 195205) in the crystal's calculated static permittivity. Bader charges are from critic2, with the smooth valence density summed in the whole density's basins, so they can differ from all-electron ones. The warm-ups start from neutral atoms' density, which in a charged cell draws a harmless warning from VASP's mixer (BRMIX).", "definitions": "A positive shift is to a higher binding energy. It's that between two peaks of one sample, with one Fermi level, in the limit of few defects. A defect that moves the Fermi level also moves all the peaks together, which isn't counted. A charged defect's own potential is counted, with no screening by free carriers or by a nearby defect of the other sign. The initial-state part is from the Kohn–Sham core level in the ground state, and the screening part is the rest, which is negative where the electrons screen the hole better than at the reference. The final state is the one that an SCF with a closed shell reached, and there are no satellites, widths or intensities. Few atoms lie beside a dilute defect, so a shift doesn't show that its peak could be seen. A small v is a vacancy.", "lab_check": "This method missed its lab check, whose mark was a mean miss of 25%. On 36 shifts of a host's atom with one or two known bonds changed, r²SCAN's mean miss was 0.63 eV, or 56% of the measured shifts' mean size (59% in HSE06 and 52% in PBEsol). Of the 34 that were measured at 0.3 eV or more, it gave 33 the right sign and 1 almost no shift, but it gave the smaller shift of Si–H in silicon the wrong sign. All are lines of O, C, Si, Ge or As, so no metal's line was checked, and none was measured at a lone defect in a bulk crystal. They are of the same bond at a surface, at an interface or in a film, where its strain, screening and charge differ. Our shift was too large in 13 of the 14 where our defect was charged (mostly O–H), and too small in 15 of the 22 where it was neutral. On 6 shifts between two forms of a guest, mostly in heavily doped or implanted samples, r²SCAN's mean miss was 2.55 eV (89%), with every sign right. Most of that miss is from two shifts in SiO₂ between forms of opposite charge, which it made about 2.5 times too large.", "known_error": "In our tests in r²SCAN, a cell about twice as large moved 35 shifts at 16 charged defects by a mean 0.02 eV (1.5% of their mean size) and at most 0.08, and 12 shifts at 6 neutral ones by a mean 0.04 eV (6%) and at most 0.15, at a deep defect in silicon. A cutoff of 600 eV with harder PAW files for the light elements moved 20 shifts by a mean 0.01 eV (0.7%). Like atoms' core levels in the perfect cells differ by up to 0.04 eV, and mostly by under 0.01, so a shift of under 0.1 eV means little. Searching 61 defects again, with three times the random moves, found a lower state at 7 of their 183 stable charges (4%).", "notes": ["With one k-point, atoms that should be alike beside a deep defect in silicon can differ in their places and shifts, and the most shifted of them is the one given. This host's narrow gap probably gives it the same error."], "lines": [{"line": "F 1s", "atom": "F1", "which": "the defect's own F", "neighbours_in_r²SCAN": "1 Sb at 2.31 Å and 9 Ge at 2.49 to 2.92 Å", "Bader_charge_in_r²SCAN_e": -0.85, "against": "the line of F_i(-1) in the same crystal", "shift_eV": {"r²SCAN": 0.53, "HSE06": 0.53, "PBEsol": 0.47}, "agreement_between_methods": "The three methods agree on the sign. They span 0.06 eV, or 12% of their mean size.", "parts_in_r²SCAN_eV": {"initial_state": 0.46, "screening": 0.07}, "alignment_and_images_included_in_r²SCAN_eV": 0.17, "reference_sites_in_r²SCAN": [{"neighbours": "10 Ge at 2.37 to 2.86 Å", "Bader_charge_e": -0.85}]}, {"line": "Sb 3d", "atom": "Sb2", "which": "the defect's own Sb", "neighbours_in_r²SCAN": "1 F at 2.31 Å and 4 Ge at 2.62 to 2.63 Å", "Bader_charge_in_r²SCAN_e": 0.3, "against": "the line of Sb_Ge(+1) in the same crystal", "shift_eV": {"r²SCAN": -0.28, "HSE06": -0.29, "PBEsol": -0.26}, "agreement_between_methods": "The three methods agree on the sign. They span 0.03 eV, or 11% of their mean size.", "parts_in_r²SCAN_eV": {"initial_state": -0.31, "screening": 0.03}, "alignment_and_images_included_in_r²SCAN_eV": -0.14, "reference_sites_in_r²SCAN": [{"neighbours": "4 Ge at 2.62 to 2.63 Å", "Bader_charge_e": -0.01}]}, {"line": "Ge 2p", "atom": "Ge6", "which": "the Ge whose bonds the defect changes most, or one of several such, which is on or near a site of its own, 2.6 Å from the nearest part of the defect", "neighbours_in_r²SCAN": "3 Ge at 2.43 to 2.46 Å, 1 Sb at 2.62 Å and 1 F at 2.92 Å", "Bader_charge_in_r²SCAN_e": 0.03, "against": "the line of Ge in the perfect crystal", "shift_eV": {"r²SCAN": 0.09, "HSE06": 0.1, "PBEsol": 0.08}, "agreement_between_methods": "The three methods agree that it's within 0.1 eV of zero. They span 0.02 eV.", "parts_in_r²SCAN_eV": {"initial_state": 0.11, "screening": -0.02}, "alignment_and_images_included_in_r²SCAN_eV": 0.04, "reference_sites_in_r²SCAN": [{"neighbours": "4 Ge at 2.45 Å", "Bader_charge_e": 0.0}]}], "structure_in_r²SCAN": {"shape": "One F lies between the sites, with 1 Sb at 2.31 Å and 9 Ge at 2.49 to 2.92 Å. One Sb lies on a 4-fold site of Ge, with 1 F at 2.31 Å and 4 Ge at 2.62 to 2.63 Å. Those two atoms are 2.31 Å apart.", "largest_force_eV_per_Å": 0.03, "triplet_above_the_closed_shell_at_this_structure_and_k_point_eV": 0.7, "nearest_and_most_shifted_atoms": {"columns": "atom, x, y and z (Å from the defect's middle), Bader charge (e), and initial-state shift (eV; F 1s, Ge 2p and Sb 3d) from its own site in the perfect crystal, or for one of the defect's own atoms from its reference. The initial-state shifts of Ge are rough here, with the d shell frozen, which has moved them by up to 0.6 eV, or more than their size", "rows": ["F1 0.668 0.668 -0.668 -0.85 +0.46", "Sb2 -0.668 -0.668 0.669 +0.30 -0.31", "Ge3 2.149 -0.682 -2.149 +0.16 -0.04", "Ge4 -0.681 2.150 -2.149 +0.16 -0.04", "Ge5 2.150 2.150 0.682 +0.16 -0.04", "Ge6 0.813 0.813 2.248 +0.03 +0.09", "Ge7 0.812 -2.248 -0.812 +0.03 +0.09", "Ge8 -2.248 0.813 -0.812 +0.03 +0.09", "Ge9 -2.188 -2.189 2.189 -0.06 +0.01", "Ge10 0.714 0.713 -3.570 +0.05 -0.09", "Ge11 3.570 0.713 -0.713 +0.05 -0.08", "Ge12 0.713 3.570 -0.713 +0.05 -0.08", "Ge13 -3.577 -0.716 -2.158 +0.00 +0.02", "Ge14 2.158 -0.716 3.578 +0.00 +0.02", "Ge15 -3.577 2.159 0.717 +0.00 +0.02", "Ge16 -0.716 2.159 3.578 +0.00 +0.02", "Ge17 3.554 -2.117 -3.554 -0.03 -0.16", "Ge18 -2.117 3.554 -3.554 -0.03 -0.16", "Ge19 3.554 3.555 2.118 -0.03 -0.16"]}, "references": {"F_i(-1)": "One F lies between the sites, with 10 Ge at 2.37 to 2.86 Å.", "Sb_Ge(+1)": "One Sb lies on a 4-fold site of Ge, with 4 Ge at 2.62 to 2.63 Å."}, "primitive_cell_Å": ["0.0000 2.8289 -2.8289", "-2.8285 -2.8288 0.0000", "0.0000 2.8289 2.8289"], "supercell_matrix": [[3, 6, 3], [3, 0, 3], [3, 0, -3]], "nearest_image_Å": 17}, "run_times": ["r²SCAN relaxation in VASP, with core levels and a triplet's single point, 3 runs (216 to 217 atoms): 945 to 2,688 s each on 16 vCPUs (AMD EPYC, Intel Xeon).", "r²SCAN relaxation of the perfect cell in VASP, with core levels (216 atoms): 403 s on 16 vCPUs (AMD EPYC).", "r²SCAN single point in VASP, and its Bader charges in critic2, 4 runs (216 to 217 atoms): 751 to 1,286 s each on 16 vCPUs (AMD EPYC, Intel Xeon).", "r²SCAN single points without a core hole and with each, in VASP, from a semilocal warm-up, 5 runs (216 to 217 atoms): 804 to 2,612 s each on 16 vCPUs (AMD EPYC, Intel Xeon).", "HSE06 single point without a core hole, in VASP, from a semilocal warm-up, 6 runs (216 to 217 atoms): 1,335 to 4,020 s each on 16 vCPUs (AMD EPYC, Intel Xeon).", "HSE06 single point with a core hole, in VASP, from a semilocal warm-up, 6 runs (216 to 217 atoms): 1,688 to 5,004 s each on 16 vCPUs (AMD EPYC, Intel Xeon).", "PBEsol single points without a core hole and with each, in VASP, from a semilocal warm-up, 5 runs (216 to 217 atoms): 379 to 955 s each on 16 vCPUs (AMD EPYC, Intel Xeon).", "PBEsol single point without a core hole, in VASP, from a semilocal warm-up (216 atoms): 180 s on 16 vCPUs (AMD EPYC)."]}